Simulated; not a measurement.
{"formula": "As2Te3", "space_group": "P2_1/m", "property": "phonon spectrum", "method": {"name": "harmonic phonons by finite displacements in r²SCAN+rVV10", "program": "Our DFT code for the forces and phonopy 4.13 for the interpolation, with our own scripts for the force constants and sums", "known_error": "In our tests of r²SCAN, 11 of 136 crystals with a measured structure had an imaginary mode, and in 7 crystals whose lowest mode was at 20i to 73i cm⁻¹, VASP's lay within 9 cm⁻¹ of it."}, "notes": ["The force constants are from frozen waves at 8 distinct wavevectors, on a superlattice that is at least 14 Å across.", "The LO–TO splitting is from Born charges and ε∞ found by perturbation theory in our DFT code with r²SCAN.", "The zone's boundary is listed only where a wave doubles the cell.", "The dispersion's lines are in the reciprocal axes of the conventional cell, and run from Γ up to the wave that doubles the primitive cell. A point with * is interpolated, which is least sure for the lowest branches, and can make a real mode imaginary. At ζ = 0 the longitudinal modes have their shift for that direction. Only the lowest and the highest modes are listed, and … stands for the rest.", "A negative frequency is an imaginary one.", "Wavevectors q are in the reciprocal axes of the conventional cell.", "The values leave out spin–orbit coupling.", "The remaining notes are on the crystal's structure and ground state.", "A real form can lie above another if it is made at high pressure or temperature. DFT can also misrank two forms, as r²SCAN puts rutile above anatase, and hcp Co above bcc.", "With spin–orbit coupling a gap in r²SCAN+rVV10 is usually too narrow, so it needn't be nearer the real one than the gap without."], "caution": "Some of these results are doubtful; see the notes after them.", "values": {"has_imaginary_modes": true, "most_imaginary_frequency_cm-1": -63, "most_imaginary_at": "Γ", "highest_frequency_cm-1": 208, "optical_frequencies_at_gamma_cm-1": [-63, 17, 18, 23, 31, 33, 33, 42, 43, 44, 46, 47, 49, 49, 50, 50, 52, 55, 56, 56, 57, 59, 62, 63, 63, 64, 64, 65, 67, 69, 70, 71, 72, 72, 74, 74, 75, 75, 77, 78, 79, 80, 82, 82, 82, 83, 85, 85, 85, 86, 86, 88, 88, 89, 94, 94, 95, 96, 96, 98, 99, 99, 100, 102, 102, 104, 104, 107, 107, 107, 107, 107, 109, 110, 112, 112, 113, 115, 115, 116, 116, 117, 118, 119, 119, 120, 123, 123, 127, 128, 130, 133, 138, 138, 140, 141, 145, 146, 148, 151, 154, 159, 159, 160, 169, 170, 171, 172, 174, 175, 175, 177, 184, 185, 189, 192, 207], "frequencies_at_zone_boundary_cm-1": {"q = (0, 0, 1/2)": [-63, 12, 12, 17, 25, 26, 30, 30, 35, 42, 43, 44, 45, 47, 47, 48, 48, 50, 52, 56, 57, 59, 60, 61, 61, 62, 63, 64, 66, 66, 68, 71, 73, 74, 74, 74, 74, 75, 77, 77, 79, 79, 79, 79, 81, 82, 82, 83, 83, 84, 84, 86, 86, 86, 88, 89, 90, 91, 92, 95, 95, 96, 98, 98, 98, 100, 102, 105, 107, 107, 107, 107, 109, 110, 110, 111, 113, 113, 113, 114, 116, 116, 116, 117, 118, 119, 120, 120, 120, 122, 126, 127, 128, 129, 134, 136, 136, 138, 145, 146, 148, 148, 153, 154, 156, 160, 160, 163, 169, 170, 170, 171, 176, 178, 178, 185, 189, 192, 196, 208], "q = (1/2, 0, 1/2)": [-61, -16, 31, 36, 37, 37, 39, 41, 43, 45, 45, 49, 49, 49, 52, 52, 52, 54, 55, 56, 59, 59, 60, 62, 62, 62, 63, 64, 66, 67, 67, 68, 69, 70, 71, 71, 71, 72, 72, 74, 74, 75, 76, 77, 78, 79, 80, 80, 81, 82, 84, 84, 85, 86, 87, 87, 87, 89, 89, 92, 96, 96, 97, 99, 100, 101, 102, 104, 105, 107, 108, 108, 109, 109, 110, 113, 113, 113, 114, 115, 116, 117, 117, 118, 119, 120, 121, 123, 123, 125, 126, 126, 127, 128, 129, 132, 132, 134, 143, 151, 154, 154, 155, 157, 159, 159, 163, 166, 167, 168, 169, 171, 177, 182, 183, 183, 185, 187, 194, 196], "q = (1/2, 0, 0)": [-60, 5, 29, 31, 37, 37, 41, 42, 43, 44, 46, 47, 48, 48, 49, 49, 50, 52, 55, 56, 58, 58, 59, 60, 60, 62, 62, 62, 64, 65, 67, 69, 70, 71, 71, 71, 72, 73, 73, 74, 75, 75, 75, 78, 78, 80, 81, 82, 82, 83, 83, 84, 85, 85, 86, 86, 87, 88, 89, 91, 92, 94, 97, 98, 100, 102, 102, 103, 107, 107, 107, 108, 108, 109, 110, 112, 112, 112, 112, 113, 115, 115, 117, 117, 118, 119, 120, 123, 123, 124, 124, 126, 126, 128, 130, 133, 133, 134, 144, 151, 153, 154, 154, 154, 154, 158, 162, 166, 167, 167, 169, 170, 179, 184, 184, 184, 184, 187, 193, 195], "q = (1/2, 1/2, 0)": [-39, -39, 32, 32, 36, 36, 38, 38, 41, 41, 47, 47, 49, 49, 53, 53, 54, 54, 54, 54, 58, 58, 60, 60, 62, 62, 62, 62, 64, 64, 67, 67, 70, 70, 72, 72, 73, 73, 74, 74, 75, 75, 76, 76, 77, 77, 79, 79, 80, 80, 82, 82, 84, 84, 90, 90, 91, 91, 92, 92, 96, 96, 101, 101, 102, 102, 103, 103, 105, 105, 107, 107, 109, 109, 110, 110, 111, 111, 113, 113, 115, 115, 116, 116, 119, 119, 122, 122, 123, 123, 125, 125, 128, 128, 131, 131, 133, 133, 133, 133, 152, 152, 157, 157, 161, 161, 166, 166, 169, 169, 170, 170, 178, 178, 181, 181, 190, 190, 192, 192], "q = (1/2, 1/2, 1/2)": [-35, -35, 36, 36, 41, 41, 42, 42, 42, 42, 47, 47, 50, 50, 52, 52, 54, 54, 56, 56, 58, 58, 58, 58, 61, 61, 65, 65, 67, 67, 69, 69, 70, 70, 72, 72, 74, 74, 74, 74, 75, 75, 77, 77, 78, 78, 80, 80, 81, 81, 85, 85, 86, 86, 89, 89, 89, 89, 91, 91, 95, 95, 100, 100, 102, 102, 104, 104, 107, 107, 108, 108, 110, 110, 111, 111, 112, 112, 114, 114, 116, 116, 117, 117, 120, 120, 121, 121, 124, 124, 125, 125, 128, 128, 131, 131, 133, 133, 136, 136, 155, 155, 161, 161, 161, 161, 166, 166, 168, 168, 169, 169, 179, 179, 182, 182, 189, 189, 193, 193], "q = (0, 1/2, 0)": [-34, -34, 15, 15, 21, 21, 27, 27, 34, 34, 42, 42, 45, 45, 50, 50, 53, 53, 54, 54, 58, 58, 60, 60, 63, 63, 64, 64, 66, 66, 69, 69, 71, 71, 72, 72, 73, 73, 74, 74, 76, 76, 80, 80, 82, 82, 83, 83, 85, 85, 85, 85, 88, 88, 89, 89, 90, 90, 91, 91, 95, 95, 101, 101, 102, 102, 106, 106, 106, 106, 107, 107, 109, 109, 111, 111, 111, 111, 112, 112, 116, 116, 116, 116, 120, 120, 121, 121, 123, 123, 123, 123, 127, 127, 134, 134, 138, 138, 151, 151, 153, 153, 159, 159, 159, 159, 162, 162, 165, 165, 169, 169, 178, 178, 182, 182, 186, 186, 202, 202], "q = (0, 1/2, 1/2)": [-34, -34, 19, 19, 22, 22, 30, 30, 32, 32, 43, 43, 49, 49, 50, 50, 51, 51, 56, 56, 59, 59, 62, 62, 63, 63, 65, 65, 67, 67, 69, 69, 73, 73, 74, 74, 75, 75, 77, 77, 79, 79, 80, 80, 82, 82, 84, 84, 84, 84, 85, 85, 88, 88, 90, 90, 92, 92, 93, 93, 95, 95, 100, 100, 101, 101, 105, 105, 105, 105, 108, 108, 109, 109, 111, 111, 113, 113, 113, 113, 115, 115, 117, 117, 120, 120, 121, 121, 123, 123, 126, 126, 128, 128, 133, 133, 136, 136, 145, 145, 149, 149, 153, 153, 158, 158, 161, 161, 166, 166, 168, 168, 178, 178, 187, 187, 190, 190, 203, 203]}, "dispersion_cm-1": {"(ζ, 0, 0)": {"ζ = 0": [-63, 0, 0, 0, 18, 19, 24, 31, 33, 33, 43, 44, 46, 46, 47, 49, 49, "…", 184, 185, 189, 192, 207], "ζ = 1/4*": [-62, -22, 7, 19, 23, 27, 37, 41, 41, 42, 44, 46, 49, 50, 51, "…", 186, 189, 190, 191, 198], "ζ = 1/2": [-60, 5, 29, 31, 37, 37, 41, 42, 43, 44, 46, 47, 47, 48, 49, "…", 184, 184, 184, 184, 187, 193, 195]}, "(0, ζ, 0)": {"ζ = 0": [-61, 0, 0, 0, 17, 23, 30, 31, 33, 42, 43, 44, 46, 46, 49, 49, 50, "…", 184, 185, 189, 192, 207], "ζ = 1/4*": [-54, 7, 11, 13, 17, 21, 23, 30, 35, 38, 40, 43, 44, 47, 50, "…", 180, 184, 191, 196, 206], "ζ = 1/2": [-34, -34, 15, 15, 21, 21, 27, 27, 34, 34, 42, 42, 45, 45, 49, 49, 53, 53, 54, 54, 58, 58, 60, 60, 63, 63, 64, 64, 66, 66, "…", 169, 169, 178, 178, 182, 182, 186, 186, 202, 202]}, "(0, 0, ζ)": {"ζ = 0": [-63, 0, 0, 0, 17, 18, 24, 31, 33, 33, 42, 43, 44, 46, 47, 49, 49, "…", 185, 189, 192, 192, 207], "ζ = 1/4*": [-63, 9, 10, 15, 20, 22, 29, 33, 33, 41, 43, 44, 45, 46, 47, "…", 185, 189, 192, 194, 208], "ζ = 1/2": [-63, 12, 12, 17, 25, 26, 30, 30, 35, 42, 43, 44, 45, 47, 47, 48, 48, "…", 185, 189, 192, 196, 208]}}, "density_of_states": {"bin_width_cm-1": 20, "percent_of_modes": [1, 5, 12, 18, 16, 18, 11, 5, 7, 5, 0], "percent_imaginary": 2.1}, "mean_frequency_cm-1": null, "zero_point_energy_meV_per_atom": null, "vibrational_entropy_J_per_K_mol_atoms": null, "isochoric_heat_capacity_J_per_K_mol_atoms": null}, "measured": ["Measured on As2Te3 (alpha, monoclinic, C2/m): highest zone-centre phonon 200 cm⁻¹ (powder, 300 K, Raman spectroscopy)."], "structure": {"cell": {"a": 7.008, "b": 16.234, "c": 10.328, "beta": 103.06}, "sites": [["As", "2e", 0.386, 0.25, 0.2093], ["As", "2e", 0.6016, 0.25, 0.8171], ["As", "4f", 0.1007, 0.1293, 0.821], ["As", "4f", 0.1053, 0.6209, 0.8076], ["As", "4f", 0.4005, 0.5091, 0.177], ["Te", "2a", 0, 0, 0], ["Te", "2e", 0.208, 0.25, 0.6577], ["Te", "2e", 0.7707, 0.25, 0.3475], ["Te", "2e", 0.9923, 0.25, 0.9927], ["Te", "4f", 0.2181, 0.0007, 0.6581], ["Te", "4f", 0.2716, 0.1243, 0.3479], ["Te", "4f", 0.2895, 0.6249, 0.342], ["Te", "4f", 0.4941, 0.1256, 0.993]], "relaxed_in": "r²SCAN+rVV10", "starting_structure": "a calculated one from the Materials Project"}, "ground_state": {"method": "r²SCAN+rVV10", "program": "our DFT code", "energy_above_hull_meV_per_atom": 16, "magnetic_order": "none"}, "notes_on_the_results": {"notes": ["There are imaginary modes at 8 of the 8 wavevectors that were calculated. The lowest calculated mode is 63i cm⁻¹ at Γ. It has 82% of its kinetic energy on As and 18% on Te. As moves furthest. So the crystal would distort at 0 K, unless zero-point motion prevents it. Heat can make such a structure stable, which harmonic phonons can't show.", "The optical frequencies at Γ are without the shift of the longitudinal modes, which takes none above the highest.", "The sums over the modes don't count as values, since they need every mode to be real. With every imaginary mode, which is 2.1% of all, taken as a real one of the same size, the sums over the zone give a mean frequency of 99 cm⁻¹, a zero-point energy of 18.5 meV per atom, and at 298 K an entropy of 46.4 and a heat capacity of 24.4 J/(K·mol of atoms).", "The remaining notes are on the crystal's structure and ground state.", "The crystal lies 16 meV per atom above another structure of this formula, a measured one (COD 9017478) in space group C2/m, whose strongest bonds, judged by their lengths, form chains.", "The ground state's band edges weren't searched for again with spin–orbit coupling, so its gap with that may be too wide.", "In r²SCAN+rVV10, a gap as narrow as this crystal's is often half the real one, or less."]}, "run_times": {"this_property": ["Our DFT code, r²SCAN+rVV10 single point, 291 runs: from 54 s (40 atoms, 48 k-points) to 6.6 min (80 atoms, 24 k-points) on 16 vCPUs, summing to 14 h.", "Our DFT code, r²SCAN DFPT permittivity and Born charges with their ground state (40 atoms, 40 k-points, 126-point k-mesh for the density and further k-points of its own for the field's response): 29 min on 32 vCPUs (Intel Xeon).", "phonopy, phonon spectrum and thermal properties from given force constants (40 atoms): 12 s on 4 vCPUs (AMD EPYC).", "phonopy, phonon density of states from given force constants (40 atoms): 4 s on 4 vCPUs (AMD EPYC).", "phonopy, phonon dispersion from given force constants (40 atoms): 2 s on 4 vCPUs (AMD EPYC).", "Together these used 243 vCPU-hours."]}}